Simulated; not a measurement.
{"subject": "ZnO with P on 6.25% of the Zn sites (2.6×10²¹ cm⁻³)", "series": ["Dopants on 6.25% of the Zn sites of ZnO (2.6×10²¹ cm⁻³)", "P on Zn in ZnO"], "host": {"name": "ZnO", "space_group": "P6_3mc", "conventional_vectors_ang": {"a": [3.235, 0.0, 0.0], "b": [-1.618, 2.802, 0.0], "c": [0.0, 0.0, 5.212]}, "about": "Its lattice was relaxed beforehand in our DFT code, with r²SCAN.", "conduction_edge_at": "Γ", "valence_edge_at": "Γ"}, "cell": {"about": "One neutral dopant in a periodic cell with the undoped lattice, so the dopants form an ordered array, all of them substitutional, with no pairs, clusters or compensating defects. It doesn't show whether so much can be dissolved, or how much of it would be active in a real sample. In particular, one neutral dopant can't form a negative DX centre by taking another's electron.", "formula": "Zn15O16P", "nearest_dopants_apart_ang": 6.5, "vectors_ang": [[6.471, 0.0, 0.0], [3.235, 5.604, 0.0], [0.0, 0.0, 10.423]]}, "structure": {"method": "r²SCAN in VASP 6.6.1 (our patched build), on a k-mesh of 4×4×4, shifted off Γ, with our own optimiser. PBEsol first relaxed 6 starts with no symmetry in a cell of 72 atoms: the dopant on its site, with its neighbours moved out or in, with a bond broken in either of two ways, and shaken. r²SCAN then relaxed the lowest few there, each with the symmetry that it nearly had, and the best once more with no symmetry and a bond stretched. That search was repeated in a cell of 32 atoms, where free electrons cost more, and its best form, if new, was tried too. The lowest, and up to five others that might be lower at this concentration, were then relaxed in this cell. A form with less symmetry is taken only if it's lower by about 0.03 eV. In r²SCAN, a dopant whose valence differs from the replaced atom's began with a moment, and unless one is given lost it, or was lower without it. A hybrid's own relaxation, which wasn't run, might trap a carrier that this leaves free.", "known_error": "The search can miss a lower form for a dopant with two or more spare electrons. ", "site": "Zn site, beside 4 O", "point_group": "m", "keeps_the_site's_symmetry": false, "dopant's_move_ang": 0.19, "bonds_ang": ["O 1.604", "O 1.604", "O 1.659", "O 3.285"], "the_replaced_atom's_bonds_ang": ["O 1.971", "O 1.971", "O 1.971", "O 1.978"], "atoms_near_the_dopant_ang": ["P 0.000 0.000 0.000", "O 0.150 1.508 -0.527", "O 1.381 -0.624 -0.527", "O 0.228 0.132 1.637", "Zn -1.467 -0.847 2.530", "Zn -1.414 -2.707 -0.120", "Zn -3.051 0.129 -0.120", "O -0.047 -0.027 -3.223"], "other_forms": [{"energy_over_it_eV": 1.1, "site": "Zn site, beside 4 O", "point_group": "3m", "keeps_the_site's_symmetry": true, "dopant's_move_ang": 0.04, "bonds_ang": ["O 1.540", "O 1.540", "O 1.540", "O 1.566"]}]}, "lattice_strain": {"method": "r²SCAN in VASP 6.6.1 (our patched build): the doped cell's stress, less the undoped cell's and corrected for the plane waves' cutoff and the forces left on its atoms, over the host's stiffness. This is the strain that would free the cell, to first order, averaged over the dopant's orientations. It includes the free carriers' own effect. The bands below are at the undoped lattice, and the gap's further change is the undoped host's under this strain, in r²SCAN.", "known_error": "Against measured lattices, for 17 dopants in Si, Ge, diamond, GaAs, GaSb and two oxides, the median error in the strain over the dopants' density was 0.25 Å³, or 9%, with every sign right, which passed our check. In those oxides, Nb's in SrTiO₃ was 1% too large, and Sn's in In₂O₃ 37% too small. It has no layered host.", "mean_linear_strain_percent": -0.027, "by_axis_percent": {"across c": 0.361, "along c": -0.803}, "linear_strain_over_the_dopants'_density_ang3": -0.1, "gap's_further_change_eV": 0.016}, "bands": {"method": "Each method is a self-consistent run in VASP 6.6.1 (our patched build) on the structure above, with a Gaussian smearing of 0.08 eV and no spin–orbit coupling. Our own script unfolds its orbitals by projecting them on the host's Bloch states. A doped cell's band edge is where most of the weight of the host's edge state has gone, so the dopant's own states may lie in the gap beyond it. Where the dopant splits degenerate states, an edge or valley is the mean of those that fold onto one k-point of the cell. Changes are from the same cell with no dopant, and an edge's own shift is against the mean potential at the cores of the host's atoms beyond the dopant's neighbours. A share on an atom is that of the weight within all the atoms' spheres. Carriers count as free where over half of their orbital (or 35%, if that gives a whole number of them) lies on the host's few states nearest the edge, or nearly all on its nearest dozen, and the edge itself holds some. Two filled orbitals that share one such state evenly count as one. The plane waves reach 430 eV, with the PAW files O_GW, P_GW and Zn_GW. The undoped host's Fermi surface for that many carriers comes from fine k-meshes of its primitive cell, in the same method, at 0 K, and gives the rigid bands' values. The unfolded band's shift and slope at one pair of k-points then give the values with the dopant, and those with the same carriers in a uniform background in its place. Those points lie away from the array's Bragg planes, on HSE06's surface for the nearest of 0.5, 1, 2 or 3 carriers in the cell. An ordered array also slows an orbital just by mixing in the host's states that it folds nearby, as a random alloy wouldn't. So the slope is divided by that which the same mixture of up to 14 of the nearest would have in the rigid bands. The Fermi level and the edges keep the array's repulsion between those states, except among nearly level ones, whose mean is taken. The optical mass is ne²/ε₀ωp², with ωp unscreened, so a measured plasma edge lies lower by about √ε∞. It has no enhancement by phonons. None of these functionals has the carriers' dynamical screening, which narrows a real doped crystal's gap, and only the hybrid has part of their exchange. The absorption edge is the lowest vertical transition that the carriers don't block, whether or not it's allowed, with no excitons or band tails. The band that holds no carriers is taken to shift as its edge does. The array folds host states near the conduction edge onto each other, and the dopant's self-consistent potential mixes them. The scattering potential is the root-mean-square matrix element between those that first become nearly level, about 1.05 eV from the edge and 0.60 Å⁻¹ apart, times the cell's volume. Where a second band is nearly level at the same wavevector, the mean includes the element with it too, which may be zero by symmetry. In the Born approximation the rate of scattering between them goes as its square. It isn't a mobility, and says nothing of scattering between other states. It's left out where the dopant mixes them strongly with further levels. Levels are from the doped cell's valence edge, and their ranges are over the k-points that were run. The dopant's own are the states with over a quarter of their weight on it, within the energies that were looked at. For these levels, an edge that isn't well defined is taken as the undoped cell's, aligned by the potential at the cores, or, in a cell with no free carriers or partly filled band, as its lowest empty level, if that is higher.", "known_error": "The masses missed our check against measured plasma energies: for 10 pairs of host and dopant, HSE06's median error was 32%, and the meta-GGAs' 19 to 34%. In HSE06, Mo in In₂O₃ got no mass, and counts as a miss. P in Ge was within 1%, Sn in In₂O₃ about 10% too light, C in GaAs 45% too heavy, and Nb in SrTiO₃ 65% too light. Two labs' masses for Al in ZnO themselves differ by a factor of 1.8. The rise of the absorption edge, or of the Fermi level over the valence edge, missed our check: for 10 donors in oxides and GaN, HSE06's was always above the measured one, by a median of 0.24 eV, or 82%, and the meta-GGAs' by 0.23 to 0.29 eV. It had the right order in 39 of the 41 pairs of one lab's samples that differ by over 0.05 eV. The gap's narrowing by carriers missed our check: for Si in β-Ga₂O₃ and Zn in GaAs, HSE06 gave only about 12% of that inferred from measurements, and the meta-GGAs about 5%. Which of a dopant's carriers are bound, and its own levels, weren't checked against measurements, and one dopant in a cell can't be a mixture of charge states. Mo on 6.25% of In₂O₃'s In sites has no free electrons here in HSE06, though measured Mo-doped films have 2 to 5×10²⁰ cm⁻³. In our tests on F in ZnO and Al in Si, a cutoff of 620 eV with finer grids moved the meta-GGAs' change of gap, Fermi level and mass by at most 1%. For Al in 54 atoms of Si, a finer k-mesh moved HSE06's by 3%, 1% and under 1%. The array's shape matters. For 147 dopants in two shapes of cell, scaled to one concentration, r²SCAN's change of gap differed by a median of 0.012 eV (28% of it), and for one in ten by over 0.04 eV, or more than its own size. Between two shapes of cell, for 120 donors and acceptors in r²SCAN, the dopant's effect on the Fermi level differed by a median of 0.006 eV (2% of its depth), and for one in ten by over 0.04 eV (9%). Its effect on the mass differed by under 4% of the mass for nine in ten.", "HSE06, a screened hybrid": {"k_mesh": "3×3×3, through Γ", "spin": "It was run without spin.", "outcome": "Each dopant gives 1 free electron to the host's conduction band, or 2.6×10²¹ cm⁻³.", "undoped_gap_eV": 2.514, "conduction_edge": {"shift_eV": 0.283, "weight_kept_percent": 73, "on_the_dopant_percent": 9.6, "split_between": [{"shift_eV": -2.419, "weight_percent": 11}, {"shift_eV": 0.283, "weight_percent": 73}]}, "valence_edge": {"note": "It isn't well defined, since the dopant spreads its weight over levels that lie well apart.", "split_between": [{"shift_eV": -0.032, "weight_percent": 43}, {"shift_eV": 0.095, "weight_percent": 14}]}, "free_electrons": {"with_the_dopant": {"fermi_level_above_the_conduction_edge_eV": 1.371, "optical_mass_in_electron_masses": 0.601, "unscreened_plasma_energy_eV": 2.46}, "undoped_in_a_uniform_background": {"gap_change_eV": -0.273, "fermi_level_above_the_conduction_edge_eV": 1.854, "absorption_edge's_rise_eV": 1.816, "optical_mass_in_electron_masses": 0.53, "unscreened_plasma_energy_eV": 2.62}, "undoped_with_rigid_bands": {"fermi_level_above_the_conduction_edge_eV": 1.76, "absorption_edge's_rise_eV": 1.995, "optical_mass_in_electron_masses": 0.55, "optical_mass_by_axis": {"across c": 0.557, "along c": 0.537}, "unscreened_plasma_energy_eV": 2.57, "states_at_the_fermi_level_per_eV_cm3": 3.1e+21}}, "band_at_the_fermi_surface": {"slope_over_the_undoped_band's": 0.92, "with_only_the_seven_nearest_put_down_to_the_array": 0.89, "with_the_array's_own_slowing": 0.81, "weight_kept_percent": 72, "on_the_dopant_percent": 3.9, "mostly_in_its_shell": "p", "on_the_replaced_atom_when_undoped_percent": 2.7}, "scattering_potential_for_electrons_eV_ang3": 200.0, "impurity_bands_in_the_gap": [{"mean_eV": 0.34, "range_eV": [0.09, 0.44], "filled_percent": 100, "on_the_dopant_percent": 29, "on_its_neighbours_percent": 47, "can_hold_electrons": 2}], "dopant's_own_levels": [{"shell": "p", "lies": "in the gap", "mean_eV": 0.36, "range_eV": [0.25, 0.43], "filled_percent": 100, "on_the_dopant_percent": 30}], "energies_looked_at_eV": [-1.2, 6.3], "notes": ["The dopant's effect on the Fermi level's depth is uncertain. Against the uniform background it's -0.48 eV by the sampled k-points, but -0.52 eV by the two cells' own k-meshes, of a depth of 1.37 eV."]}, "r²SCAN, a meta-GGA": {"k_mesh": "6×6×6, shifted off Γ", "spin": "It was run without spin.", "outcome": "Each dopant gives 1 free electron to the host's conduction band, or 2.6×10²¹ cm⁻³.", "undoped_gap_eV": 1.232, "gap_change_eV": 0.599, "conduction_edge": {"shift_eV": 0.564, "weight_kept_percent": 67, "on_the_dopant_percent": 12.0, "split_between": [{"shift_eV": -1.542, "weight_percent": 11}, {"shift_eV": 0.564, "weight_percent": 67}]}, "valence_edge": {"shift_eV": -0.035, "weight_kept_percent": 63, "on_the_dopant_percent": 0.5}, "free_electrons": {"with_the_dopant": {"fermi_level_above_the_conduction_edge_eV": 1.246, "fermi_level_above_the_valence_edge_eV": 3.077, "absorption_edge's_rise_eV": 2.07, "optical_mass_in_electron_masses": 0.667, "unscreened_plasma_energy_eV": 2.34}, "undoped_in_a_uniform_background": {"gap_change_eV": -0.057, "fermi_level_above_the_conduction_edge_eV": 1.785, "absorption_edge's_rise_eV": 1.954, "optical_mass_in_electron_masses": 0.583, "unscreened_plasma_energy_eV": 2.5}, "undoped_with_rigid_bands": {"fermi_level_above_the_conduction_edge_eV": 1.769, "absorption_edge's_rise_eV": 1.994, "optical_mass_in_electron_masses": 0.584, "optical_mass_by_axis": {"across c": 0.592, "along c": 0.57}, "unscreened_plasma_energy_eV": 2.5, "states_at_the_fermi_level_per_eV_cm3": 3.3e+21}, "rigid_bands'_change_with_spin_orbit_coupling": {"fermi_level's_depth_eV": 0.0, "optical_mass_percent": 0}}, "band_at_the_fermi_surface": {"slope_over_the_undoped_band's": 0.88, "with_only_the_seven_nearest_put_down_to_the_array": 0.85, "with_the_array's_own_slowing": 0.77, "weight_kept_percent": 71, "on_the_dopant_percent": 4.1, "mostly_in_its_shell": "p", "on_the_replaced_atom_when_undoped_percent": 2.6}, "scattering_potential_for_electrons_eV_ang3": 170.0, "impurity_bands_in_the_gap": [{"mean_eV": 0.09, "range_eV": [-0.1, 0.19], "filled_percent": 100, "on_the_dopant_percent": 25, "on_its_neighbours_percent": 44, "can_hold_electrons": 2}], "energies_looked_at_eV": [-1.1, 5.3], "notes": ["The dopant's effect on the Fermi level's depth is uncertain. Against the uniform background it's -0.54 eV by the sampled k-points, but -0.48 eV by the two cells' own k-meshes, of a depth of 1.25 eV."]}, "TASK, a meta-GGA made for band gaps": {"k_mesh": "6×6×6, shifted off Γ", "spin": "It was run without spin.", "outcome": "Each dopant gives 1 free electron to the host's conduction band, or 2.6×10²¹ cm⁻³.", "undoped_gap_eV": 2.068, "gap_change_eV": 0.407, "conduction_edge": {"shift_eV": 0.393, "weight_kept_percent": 74, "on_the_dopant_percent": 8.7}, "valence_edge": {"shift_eV": -0.014, "weight_kept_percent": 62, "on_the_dopant_percent": 0.9}, "free_electrons": {"with_the_dopant": {"fermi_level_above_the_conduction_edge_eV": 1.274, "fermi_level_above_the_valence_edge_eV": 3.749, "absorption_edge's_rise_eV": 1.913, "optical_mass_in_electron_masses": 0.648, "unscreened_plasma_energy_eV": 2.37}, "undoped_in_a_uniform_background": {"gap_change_eV": -0.145, "fermi_level_above_the_conduction_edge_eV": 1.741, "absorption_edge's_rise_eV": 1.827, "optical_mass_in_electron_masses": 0.556, "unscreened_plasma_energy_eV": 2.56}, "undoped_with_rigid_bands": {"fermi_level_above_the_conduction_edge_eV": 1.711, "absorption_edge's_rise_eV": 1.943, "optical_mass_in_electron_masses": 0.559, "optical_mass_by_axis": {"across c": 0.567, "along c": 0.545}, "unscreened_plasma_energy_eV": 2.55, "states_at_the_fermi_level_per_eV_cm3": 3.2e+21}}, "band_at_the_fermi_surface": {"slope_over_the_undoped_band's": 0.86, "with_only_the_seven_nearest_put_down_to_the_array": 0.84, "with_the_array's_own_slowing": 0.75, "weight_kept_percent": 70, "on_the_dopant_percent": 4.5, "mostly_in_its_shell": "p", "on_the_replaced_atom_when_undoped_percent": 2.7}, "scattering_potential_for_electrons_eV_ang3": 180.0, "impurity_bands_in_the_gap": [{"mean_eV": 0.06, "range_eV": [-0.13, 0.16], "filled_percent": 100, "on_the_dopant_percent": 25, "on_its_neighbours_percent": 45, "can_hold_electrons": 2}], "energies_looked_at_eV": [-1.2, 6.0], "notes": ["The dopant's effect on the Fermi level's depth is uncertain. Against the uniform background it's -0.47 eV by the sampled k-points, but -0.39 eV by the two cells' own k-meshes, of a depth of 1.27 eV.", "The mass with the dopant is rough, and may change much with the cell, since the band keeps only 70% of its weight at the sampled k-points."]}, "LAK, a meta-GGA made for gaps and bonding": {"k_mesh": "6×6×6, shifted off Γ", "spin": "It was run without spin.", "outcome": "Each dopant gives 1 free electron to the host's conduction band, or 2.6×10²¹ cm⁻³.", "undoped_gap_eV": 1.464, "gap_change_eV": 0.557, "conduction_edge": {"shift_eV": 0.524, "weight_kept_percent": 71, "on_the_dopant_percent": 10.0, "split_between": [{"shift_eV": -1.768, "weight_percent": 9}, {"shift_eV": 0.524, "weight_percent": 71}]}, "valence_edge": {"shift_eV": -0.033, "weight_kept_percent": 63, "on_the_dopant_percent": 0.5}, "free_electrons": {"with_the_dopant": {"fermi_level_above_the_conduction_edge_eV": 1.256, "fermi_level_above_the_valence_edge_eV": 3.277, "absorption_edge's_rise_eV": 2.037, "optical_mass_in_electron_masses": 0.663, "unscreened_plasma_energy_eV": 2.35}, "undoped_in_a_uniform_background": {"gap_change_eV": -0.026, "fermi_level_above_the_conduction_edge_eV": 1.746, "absorption_edge's_rise_eV": 1.945, "optical_mass_in_electron_masses": 0.578, "unscreened_plasma_energy_eV": 2.51}, "undoped_with_rigid_bands": {"fermi_level_above_the_conduction_edge_eV": 1.737, "absorption_edge's_rise_eV": 1.962, "optical_mass_in_electron_masses": 0.579, "optical_mass_by_axis": {"across c": 0.585, "along c": 0.567}, "unscreened_plasma_energy_eV": 2.51, "states_at_the_fermi_level_per_eV_cm3": 3.3e+21}}, "band_at_the_fermi_surface": {"slope_over_the_undoped_band's": 0.87, "with_only_the_seven_nearest_put_down_to_the_array": 0.85, "with_the_array's_own_slowing": 0.77, "weight_kept_percent": 71, "on_the_dopant_percent": 4.1, "mostly_in_its_shell": "p", "on_the_replaced_atom_when_undoped_percent": 2.7}, "scattering_potential_for_electrons_eV_ang3": 170.0, "impurity_bands_in_the_gap": [{"mean_eV": 0.06, "range_eV": [-0.14, 0.15], "filled_percent": 100, "on_the_dopant_percent": 24, "on_its_neighbours_percent": 44, "can_hold_electrons": 2}], "energies_looked_at_eV": [-1.1, 5.5], "notes": ["The dopant's effect on the Fermi level's depth is uncertain. Against the uniform background it's -0.49 eV by the sampled k-points, but -0.42 eV by the two cells' own k-meshes, of a depth of 1.26 eV."]}, "agreement": "The methods agree on the number of free carriers. At the undoped lattice the gap widens in r²SCAN, TASK and LAK. Against the rigid bands', the optical mass rises in HSE06, r²SCAN, TASK and LAK."}, "run_times": ["PBEsol relaxation of a doped cell in VASP, 12 runs (32 to 72 atoms): 141 to 1,815 s each on 8 vCPUs (AMD EPYC, Intel Xeon).", "r²SCAN relaxation of a doped cell in VASP, 5 runs (32 to 72 atoms): 964 to 9,157 s each on 32 vCPUs (AMD EPYC).", "r²SCAN relaxation of a doped cell in VASP, 7 runs (32 atoms): 583 to 2,827 s each on 16 vCPUs (AMD EPYC, Intel Xeon).", "r²SCAN bands of the doped cell in VASP (32 atoms): 853 s on 32 vCPUs (AMD EPYC).", "r²SCAN stress of the doped cell in VASP (32 atoms): 818 s on 32 vCPUs (AMD EPYC).", "r²SCAN stress of the undoped cell in VASP (32 atoms): 1,227 s on 16 vCPUs (AMD EPYC).", "r²SCAN bands of the undoped cell in VASP (32 atoms): 494 s on 16 vCPUs (AMD EPYC).", "r²SCAN bands of the undoped cell with carriers in a uniform background in VASP (32 atoms): 445 s on 16 vCPUs (AMD EPYC).", "TASK bands of the doped cell in VASP (32 atoms): 1,088 s on 32 vCPUs (Intel Xeon).", "TASK bands of the undoped cell in VASP (32 atoms): 482 s on 16 vCPUs (AMD EPYC).", "TASK bands of the undoped cell with carriers in a uniform background in VASP (32 atoms): 405 s on 16 vCPUs (Intel Xeon).", "LAK bands of the doped cell in VASP (32 atoms): 570 s on 32 vCPUs (AMD EPYC).", "LAK bands of the undoped cell in VASP (32 atoms): 256 s on 16 vCPUs (AMD EPYC).", "LAK bands of the undoped cell with carriers in a uniform background in VASP (32 atoms): 278 s on 16 vCPUs (AMD EPYC).", "HSE06 bands of the doped cell in VASP (32 atoms): 3,392 s on 32 vCPUs (AMD EPYC).", "HSE06 bands of the undoped cell in VASP (32 atoms): 2,194 s on 32 vCPUs (Intel Xeon).", "HSE06 bands of the undoped cell with carriers in a uniform background in VASP (32 atoms): 1,983 s on 32 vCPUs (AMD EPYC)."]}